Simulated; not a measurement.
{"formula": "RuOsP4", "space_group": "P2/m", "property": "band gap", "method": {"name": "HSE06, without phonons or spin–orbit coupling, but for the values that name the coupling", "program": "dft", "known_error": "In our tests on 13 compounds of Ru, Rh or Os without moments, to which it gave under 2.3 eV, HSE06's gap was always wider than the measured one, by 0.35 eV on average."}, "notes": ["HSE06's band edges were sought on its k-mesh, at points where the ground state's bands lie at or near their edges, and where its own levels pointed to a narrower gap. So a place that symmetry doesn't fix is usually taken from those bands, and is only rough.", "The change that spin–orbit coupling makes to the gap is from HSE06 made self-consistent with it.", "Coordinates of k are in the reciprocal axes of the conventional cell."], "structure": {"cell": {"a": 5.108, "b": 2.922, "c": 5.906, "beta": 90.06}, "sites": [["Ru", "1a", 0, 0, 0], ["Os", "1h", 0.5, 0.5, 0.5], ["P", "2m", 0.1628, 0, 0.6272], ["P", "2n", 0.3367, 0.5, 0.1264]], "relaxed_in": "r²SCAN", "starting_structure": "a calculated one from the Open Quantum Materials Database"}, "values": {"band_gap_eV": 1.18, "gap_type": "indirect", "valence_top_at": "near k = (0.5, 0.15, −0.5)", "conduction_bottom_at": "near k = (0, 0.2, 0)", "least_direct_gap_eV": 1.81, "least_direct_gap_at": "near k = (0.01, 0.22, −0.25)", "band_gap_with_spin_orbit_eV": 1.19, "least_direct_gap_with_spin_orbit_eV": 1.77}, "ground_state": {"method": "r²SCAN", "program": "dft", "energy_above_hull_meV_per_atom": 0, "band_gap_eV": 0.74, "band_gap_with_spin_orbit_eV": 0.75, "magnetic_order": "none"}, "run_times": {"this_property": ["HSE06 single point with band energies, 2 runs (6 atoms): 8 s (48 k-points, bands at 3 k-points) and 11 s (180 k-points, bands at 12 k-points) on 16 vCPUs (AMD EPYC).", "HSE06+SOC single point with band energies (6 atoms, 48 k-points, bands at 3 k-points): 17 s on 16 vCPUs (AMD EPYC).", "Together these used 9.6 vCPU-minutes."]}}